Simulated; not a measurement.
{"material": "amorphous Al₀.₅Ti₀.₅O₁.₅N₀.₁₇ on monolayer MoS₂", "family": "amorphous insulators on monolayer channels", "design": {"channel": "MoS2", "host": "Ti", "guest": "Al", "share": 0.5, "nitrogen": 0.1}, "what": "one periodic stack of amorphous Al₀.₅Ti₀.₅O₁.₅N₀.₁₇ and monolayer MoS₂, with two interfaces", "formula": "Al24Mo12Ti24H8N8O76S24", "method": "A stack is periodic, with one perfect trigonal prismatic sheet of 12 formula units between the two faces of a film of the insulator. The film was melted and quenched alone by the learned potential PET-MAD, with every mass set to 25 u, and four hydrogens on each face, which extra anions balance (two H₂O in an oxide). Restraints kept it within 21 Å, the anions apart, and each hydrogen on an anion near its face. That potential, with D3's dispersion, laid the sheet on the film and set the stack's height. Then r²SCAN+rVV10 relaxed its atoms for up to about eight steps at Γ, and r²SCAN at one other k-point lined up the sheet and the film's middle by the potentials at their atoms. The insulator's edges are medians over 6 cells of the glass alone, which PET-MAD quenched and r²SCAN relaxed. They are from PBE0 with 1/ε∞ of exact exchange, in one snapshot of PET-MAD's zero-point and 300 K vibrations. The sheet is cut from the 2H crystal, as r²SCAN+rVV10 relaxes that. Its edges are the free sheet's in HSE06, each moved as spin–orbit coupling moves r²SCAN's. The code is our DFT code, but for the crystal, the spin–orbit shifts and the glass's ε∞, which are VASP's.", "check_against_measurements": {"summary": "This method failed its check, against 20 barriers for holes by photoemission on MoS₂ and WS₂ of one or more layers. A change of insulator was 1.31 eV off (root mean square), where 0.5 was allowed and predicting no change gives 1.28. The values were 1.0 eV off, and the worst, one each of TiO₂ and ZnO, 2.5 eV. Three changes of channel on silica were 0.95 eV off, against 0.57. Six conduction edges by internal photoemission were from 0.4 eV too low to 1.4 eV too high. These figures are from before hydrogen was tethered to the anions in the melt. The channel's gap, which the barrier for electrons subtracts, is unchecked, as are the density, the permittivity and the bonds.", "properties": {}}, "caveats": ["The barriers rest on the dipoles of the film's faces, which the potential and the assumed amount of hydrogen set, and the standard errors leave that out. The potential feels no long-range field, and nothing keeps a film unpolarised. So a stack's barriers are for the film's middle, between faces whose own can differ by 2 eV. An insulator that is grown on a sheet may meet it quite differently, and its screening of the sheet's gap isn't included.", "A stack has a gap if r²SCAN gives it over 0.3 eV at its one k-point. The others are averaged in, and the mean is unsound if they are the majority.", "By our own rule, a cell is partly crystallised if its cations' strongest Bragg peak is over half a perfect crystal's. Glassy ones have 0.15 to 0.4 of it, and some lie between.", "The hybrid's gaps of these glasses can miss those of real films by about 2 eV either way. Silica's is 9.9 eV against a measured 8.9 (Afanas'ev and Stesmans, 2000).", "The quick quench leaves defects in some films, such as molecules of water, or silicon with under four anions."], "against_photoemission": "This very pair wasn't compared. In the check's Al₂O₃ on monolayer MoS₂, the insulator's conduction edge over the channel's valence edge is 0.31 eV above one group's measured value, and the barrier for holes is 0.61 eV below one group's measured value. In the check's Al₂O₃ on multilayer MoS₂, the barrier for holes is within 0.1 eV of the median of 2 series of measurements (whose values span 0.0 eV). In the check's TiO₂ on monolayer MoS₂, the barrier for holes is within 0.1 eV of one group's measured value. In the check's TiO₂ on multilayer MoS₂, the barrier for holes is 2.49 eV above one group's measured value. Those two groups' measurements conflict by about 2.5 eV, once the calculated change with thickness is allowed for. In the check's Al₀.₅₇Hf₀.₄₃O₁.₇₂ on multilayer MoS₂, the barrier for holes is 0.18 eV below one group's measured value. In the check's Al₀.₇₁Hf₀.₂₉O₁.₆₅ on multilayer MoS₂, the barrier for holes is 0.25 eV below one group's measured value. Nitrogen moves the valence edge, and this design may miss by another amount.", "this_stack": {"electron_barrier_ev": 1.317, "hole_barrier_ev": 1.471, "r2scan_gap_at_one_k_point_ev": 2.065}, "mean_of_all_stacks": {"electron_barrier_ev": 1.05, "hole_barrier_ev": 1.733, "percent_with_a_gap": 100.0}, "partly_crystallised": false, "strongest_bragg_peak_of_the_cations": 0.226, "closest_pair_across_without_hydrogen": {"atoms": "S–O", "angstrom": 3.05}, "hydrogens_on_no_anion": 0, "oxygens_with_two_or_more_hydrogens": 0, "quench_ps": 14.7, "structure_from_learned_potential": {"lattice_angstrom": [[11.0, 0.0, 0.0], [-5.5, 9.526, 0.0], [0.0, 0.0, 26.321]], "sites_fractional": [["Mo", 0.1804, 0.6644, 0.0609], ["S", 0.8477, 0.333, 0.0019], ["S", 0.8445, 0.3306, 0.1202], ["Mo", 0.3451, 0.9968, 0.0593], ["S", 0.0133, 0.6643, 0.0031], ["S", 0.0134, 0.6651, 0.1202], ["Mo", 0.1804, 0.1655, 0.0615], ["S", 0.8455, 0.8325, 0.0025], ["S", 0.846, 0.8322, 0.1205], ["Mo", 0.3467, 0.4989, 0.0615], ["S", 0.0136, 0.1667, 0.0033], ["S", 0.0133, 0.1658, 0.1206], ["Mo", 0.513, 0.8315, 0.0602], ["S", 0.1799, 0.4978, 0.0022], ["S", 0.1801, 0.4991, 0.1206], ["Mo", 0.5138, 0.3324, 0.0607], ["S", 0.1775, 0.9985, 0.0014], ["S", 0.1815, 0.999, 0.1199], ["Mo", 0.6794, 0.6652, 0.0613], ["S", 0.3468, 0.3331, 0.003], ["S", 0.3478, 0.3325, 0.1204], ["Mo", 0.8458, 0.9986, 0.0615], ["S", 0.513, 0.664, 0.0018], ["S", 0.5132, 0.6666, 0.1203], ["Mo", 0.6805, 0.1645, 0.0599], ["S", 0.3455, 0.8297, 0.0009], ["S", 0.3468, 0.8321, 0.1187], ["Mo", 0.8453, 0.4976, 0.0614], ["S", 0.5134, 0.1656, 0.0007], ["S", 0.5127, 0.1621, 0.1172], ["Mo", 0.0128, 0.8323, 0.0612], ["S", 0.6805, 0.4998, 0.002], ["S", 0.6792, 0.4984, 0.1203], ["Mo", 0.0131, 0.3326, 0.0616], ["S", 0.6807, 0.9979, 0.0012], ["S", 0.6783, 0.9986, 0.1197], ["O", 0.517, 0.9717, 0.4314], ["O", 0.9804, 0.0788, 0.8883], ["Al", 0.2881, 0.5902, 0.8207], ["O", 0.5661, 0.5928, 0.3557], ["Ti", 0.5196, 0.3058, 0.5794], ["O", 0.4525, 0.4208, 0.606], ["O", 0.144, 0.5128, 0.5162], ["O", 0.4465, 0.9341, 0.6935], ["O", 0.7937, 0.7007, 0.6335], ["Ti", 0.3815, 0.5032, 0.6448], ["Al", 0.939, 0.63, 0.4258], ["O", 0.0488, 0.1144, 0.7039], ["O", 0.5887, 0.7667, 0.4384], ["O", 0.5603, 0.8232, 0.293], ["Al", 0.6978, 0.7217, 0.6891], ["Al", 0.8808, 0.734, 0.8415], ["O", 0.6361, 0.3148, 0.5171], ["O", 0.8319, 0.7778, 0.5393], ["Ti", 0.956, 0.047, 0.6393], ["O", 0.7808, 0.9578, 0.5921], ["O", 0.6723, 0.8829, 0.8479], ["Al", 0.5541, 0.8794, 0.4849], ["O", 0.9797, 0.6798, 0.8057], ["Al", 0.516, 0.5909, 0.4193], ["O", 0.2009, 0.9417, 0.8468], ["O", 0.2146, 0.669, 0.854], ["O", 0.5214, 0.351, 0.3166], ["Ti", 0.5244, 0.0996, 0.6619], ["O", 0.1339, 0.253, 0.5343], ["O", 0.2578, 0.2288, 0.347], ["O", 0.3377, 0.8128, 0.3446], ["O", 0.2652, 0.2919, 0.2439], ["O", 0.6902, 0.4016, 0.6151], ["Ti", 0.0181, 0.5735, 0.5376], ["O", 0.5304, 0.2348, 0.7082], ["N", 0.1966, 0.4317, 0.3378], ["Al", 0.7705, 0.1124, 0.5784], ["Al", 0.3459, 0.7773, 0.7256], ["Al", 0.4469, 0.3697, 0.2534], ["O", 0.2877, 0.009, 0.3991], ["O", 0.9764, 0.8386, 0.7271], ["O", 0.4326, 0.1401, 0.609], ["Ti", 0.803, 0.5474, 0.6551], ["O", 0.0012, 0.9877, 0.3837], ["Ti", 0.2119, 0.3256, 0.4019], ["Ti", 0.6907, 0.7728, 0.5848], ["Ti", 0.1869, 0.5945, 0.3458], ["Al", 0.8196, 0.1459, 0.3045], ["O", 0.2522, 0.6491, 0.4126], ["O", 0.762, 0.0541, 0.3654], ["O", 0.8251, 0.9648, 0.4638], ["O", 0.2062, 0.7836, 0.7576], ["Ti", 0.9119, 0.9547, 0.743], ["Ti", 0.0648, 0.253, 0.7551], ["N", 0.2813, 0.2363, 0.8831], ["Ti", 0.3302, 0.3578, 0.8274], ["O", 0.9307, 0.9074, 0.8198], ["O", 0.9049, 0.5336, 0.4835], ["O", 0.0334, 0.3624, 0.7108], ["O", 0.9364, 0.7626, 0.9032], ["Ti", 0.1434, 0.0658, 0.8505], ["O", 0.205, 0.4413, 0.6172], ["N", 0.5146, 0.2578, 0.2286], ["O", 0.7549, 0.239, 0.4327], ["Al", 0.2226, 0.1792, 0.5053], ["Ti", 0.6257, 0.2577, 0.2801], ["O", 0.5103, 0.2894, 0.4178], ["O", 0.3659, 0.7774, 0.4872], ["Al", 0.6349, 0.1009, 0.3908], ["O", 0.8974, 0.7688, 0.4417], ["Al", 0.1645, 0.7752, 0.8251], ["O", 0.8526, 0.3074, 0.3346], ["O", 0.9508, 0.1994, 0.6137], ["O", 0.6756, 0.5439, 0.7077], ["O", 0.4022, 0.2854, 0.5186], ["Ti", 0.0655, 0.3444, 0.5656], ["O", 0.9738, 0.1587, 0.285], ["Al", 0.8934, 0.0509, 0.4063], ["O", 0.7576, 0.7015, 0.2952], ["Al", 0.7227, 0.2234, 0.4992], ["Ti", 0.083, 0.5055, 0.6665], ["O", 0.6872, 0.7709, 0.7537], ["Ti", 0.5819, 0.7281, 0.8109], ["O", 0.1227, 0.9897, 0.5031], ["Al", 0.581, 0.6787, 0.2944], ["O", 0.6741, 0.1122, 0.2661], ["N", 0.9044, 0.1148, 0.7829], ["Ti", 0.3173, 0.8431, 0.4168], ["O", 0.1903, 0.18, 0.7943], ["O", 0.0461, 0.9833, 0.6033], ["Ti", 0.4095, 0.1883, 0.3669], ["Al", 0.5483, 0.3747, 0.4759], ["N", 0.3345, 0.4746, 0.4415], ["Al", 0.85, 0.0083, 0.8402], ["O", 0.4159, 0.7196, 0.7769], ["Ti", 0.1047, 0.9559, 0.4279], ["O", 0.8086, 0.9149, 0.6826], ["O", 0.6738, 0.1258, 0.6292], ["O", 0.4244, 0.56, 0.8452], ["O", 0.5115, 0.5466, 0.2503], ["Al", 0.6805, 0.5284, 0.3297], ["Al", 0.9034, 0.4935, 0.3272], ["Al", 0.9162, 0.3291, 0.399], ["O", 0.3738, 0.4128, 0.704], ["O", 0.6953, 0.6357, 0.8355], ["O", 0.818, 0.5559, 0.3721], ["Al", 0.0199, 0.8711, 0.552], ["N", 0.9671, 0.5813, 0.6896], ["O", 0.0059, 0.5106, 0.3911], ["O", 0.9942, 0.4806, 0.5992], ["O", 0.7633, 0.4527, 0.2843], ["Ti", 0.4812, 0.9321, 0.2971], ["N", 0.3603, 0.9045, 0.2433], ["O", 0.1925, 0.4108, 0.8012], ["O", 0.5884, 0.7651, 0.5324], ["O", 0.2653, 0.632, 0.6842], ["O", 0.0717, 0.7461, 0.5569], ["Ti", 0.5129, 0.3794, 0.7277], ["N", 0.5265, 0.1158, 0.3397], ["Al", 0.0262, 0.7144, 0.7389], ["Al", 0.2824, 0.5951, 0.4721], ["O", 0.5543, 0.6846, 0.6452], ["O", 0.1197, 0.7814, 0.4276], ["O", 0.8719, 0.2654, 0.536], ["O", 0.2064, 0.175, 0.4393], ["Ti", 0.7559, 0.7767, 0.4739], ["O", 0.6442, 0.045, 0.5224], ["O", 0.0685, 0.6001, 0.2999], ["O", 0.0079, 0.2415, 0.4134], ["O", 0.6218, 0.5548, 0.4622], ["Ti", 0.16, 0.2719, 0.2969], ["O", 0.4911, 0.3793, 0.7959], ["H", 0.8013, 0.7056, 0.2631], ["H", 0.4817, 0.198, 0.197], ["H", 0.3931, 0.9408, 0.2078], ["H", 0.2562, 0.8335, 0.2442], ["H", 0.324, 0.257, 0.9184], ["H", 0.6423, 0.5358, 0.8281], ["H", 0.9501, 0.6988, 0.9239], ["H", 0.998, 0.1407, 0.9167]]}, "structure_after_r2scan": {"lattice_angstrom": [[11.0, 0.0, 0.0], [-5.5, 9.526, 0.0], [0.0, 0.0, 26.321]], "sites_fractional": [["Mo", 0.2648, 0.7162, 0.0611], ["S", 0.9321, 0.384, 0.002], ["S", 0.9312, 0.3828, 0.1208], ["Mo", 0.4318, 0.0501, 0.0609], ["S", 0.0977, 0.7165, 0.0022], ["S", 0.0985, 0.7168, 0.1207], ["Mo", 0.265, 0.2171, 0.0614], ["S", 0.9309, 0.8838, 0.0024], ["S", 0.9314, 0.8833, 0.1211], ["Mo", 0.4317, 0.5505, 0.0614], ["S", 0.0978, 0.2172, 0.0024], ["S", 0.0985, 0.2172, 0.1209], ["Mo", 0.5987, 0.8831, 0.0609], ["S", 0.2651, 0.5498, 0.0018], ["S", 0.2653, 0.5506, 0.1209], ["Mo", 0.5983, 0.3829, 0.0618], ["S", 0.2642, 0.0499, 0.0019], ["S", 0.2652, 0.0503, 0.1205], ["Mo", 0.7648, 0.7166, 0.0616], ["S", 0.4325, 0.3839, 0.0023], ["S", 0.4315, 0.3838, 0.1209], ["Mo", 0.9315, 0.05, 0.0618], ["S", 0.5987, 0.7162, 0.0018], ["S", 0.5981, 0.7171, 0.1208], ["Mo", 0.7652, 0.2165, 0.061], ["S", 0.4315, 0.8829, 0.0016], ["S", 0.4322, 0.8832, 0.1198], ["Mo", 0.9311, 0.5498, 0.0616], ["S", 0.5985, 0.2172, 0.0017], ["S", 0.5992, 0.2156, 0.1203], ["Mo", 0.0976, 0.8834, 0.0614], ["S", 0.7639, 0.5492, 0.0026], ["S", 0.7645, 0.5496, 0.1213], ["Mo", 0.0986, 0.3841, 0.0615], ["S", 0.7656, 0.0499, 0.0018], ["S", 0.7643, 0.0497, 0.1207], ["O", 0.4922, 0.9577, 0.4312], ["O", 0.9648, 0.0675, 0.8898], ["Al", 0.2705, 0.579, 0.8198], ["O", 0.5417, 0.58, 0.3554], ["Ti", 0.4983, 0.2942, 0.5792], ["O", 0.4329, 0.4121, 0.605], ["O", 0.1192, 0.4987, 0.5159], ["O", 0.4257, 0.922, 0.6923], ["O", 0.7733, 0.6898, 0.6338], ["Ti", 0.3605, 0.4912, 0.6447], ["Al", 0.9137, 0.6148, 0.4254], ["O", 0.0268, 0.1014, 0.7047], ["O", 0.5645, 0.7536, 0.4392], ["O", 0.5364, 0.8099, 0.2911], ["Al", 0.6771, 0.7105, 0.6893], ["Al", 0.8637, 0.7198, 0.8428], ["O", 0.6131, 0.3016, 0.517], ["O", 0.81, 0.7668, 0.5396], ["Ti", 0.9341, 0.0356, 0.6396], ["O", 0.7592, 0.9464, 0.5921], ["O", 0.6531, 0.8711, 0.8493], ["Al", 0.5289, 0.8664, 0.4852], ["O", 0.9632, 0.6698, 0.8054], ["Al", 0.4926, 0.5784, 0.4192], ["O", 0.1766, 0.9273, 0.8479], ["O", 0.1972, 0.6583, 0.853], ["O", 0.4954, 0.3372, 0.3161], ["Ti", 0.5037, 0.0888, 0.6616], ["O", 0.1113, 0.2387, 0.5339], ["O", 0.2315, 0.2152, 0.3465], ["O", 0.3127, 0.802, 0.3439], ["O", 0.2411, 0.2798, 0.2429], ["O", 0.6705, 0.3931, 0.614], ["Ti", 0.9921, 0.5592, 0.5382], ["O", 0.5186, 0.2272, 0.7081], ["N", 0.171, 0.418, 0.3372], ["Al", 0.7494, 0.1007, 0.578], ["Al", 0.3273, 0.7651, 0.7248], ["Al", 0.4221, 0.3551, 0.2525], ["O", 0.264, 0.9957, 0.3989], ["O", 0.954, 0.8254, 0.7273], ["O", 0.41, 0.13, 0.61], ["Ti", 0.7819, 0.5365, 0.655], ["O", 0.9773, 0.9734, 0.3829], ["Ti", 0.1876, 0.3117, 0.402], ["Ti", 0.6683, 0.7607, 0.5848], ["Ti", 0.1627, 0.582, 0.3447], ["Al", 0.7946, 0.1316, 0.3047], ["O", 0.2305, 0.6376, 0.4119], ["O", 0.7362, 0.039, 0.3654], ["O", 0.8037, 0.9521, 0.4635], ["O", 0.1886, 0.7742, 0.7567], ["Ti", 0.8888, 0.9405, 0.7436], ["Ti", 0.0448, 0.2393, 0.7555], ["N", 0.2631, 0.2257, 0.8832], ["Ti", 0.3128, 0.3477, 0.8267], ["O", 0.9104, 0.8936, 0.8219], ["O", 0.8808, 0.5198, 0.4836], ["O", 0.0121, 0.349, 0.7113], ["O", 0.9055, 0.7205, 0.9056], ["Ti", 0.1249, 0.056, 0.8499], ["O", 0.1841, 0.427, 0.6171], ["N", 0.4831, 0.2368, 0.2279], ["O", 0.7306, 0.2252, 0.4325], ["Al", 0.1995, 0.1648, 0.5047], ["Ti", 0.5985, 0.2402, 0.2793], ["O", 0.4864, 0.2767, 0.4174], ["O", 0.3406, 0.7635, 0.4874], ["Al", 0.61, 0.0872, 0.3908], ["O", 0.8731, 0.7547, 0.4416], ["Al", 0.1476, 0.7646, 0.8239], ["O", 0.8281, 0.2923, 0.3351], ["O", 0.9292, 0.1878, 0.6138], ["O", 0.6563, 0.5342, 0.7083], ["O", 0.379, 0.2706, 0.5183], ["Ti", 0.0441, 0.3316, 0.5651], ["O", 0.9487, 0.1436, 0.2855], ["Al", 0.8697, 0.0367, 0.4055], ["O", 0.7346, 0.6868, 0.2951], ["Al", 0.7002, 0.2109, 0.499], ["Ti", 0.0626, 0.4918, 0.6667], ["O", 0.6708, 0.7634, 0.754], ["Ti", 0.5649, 0.7183, 0.8114], ["O", 0.0998, 0.9752, 0.5031], ["Al", 0.5587, 0.6658, 0.2938], ["O", 0.649, 0.0977, 0.2665], ["N", 0.8866, 0.1009, 0.7844], ["Ti", 0.2929, 0.83, 0.4166], ["O", 0.1732, 0.17, 0.7937], ["O", 0.0248, 0.9717, 0.6038], ["Ti", 0.3843, 0.1755, 0.3666], ["Al", 0.5252, 0.3616, 0.4756], ["N", 0.31, 0.4612, 0.441], ["Al", 0.8316, 0.9955, 0.8424], ["O", 0.3984, 0.7087, 0.7761], ["Ti", 0.0794, 0.9409, 0.4275], ["O", 0.7874, 0.9033, 0.6825], ["O", 0.6535, 0.1174, 0.6285], ["O", 0.4068, 0.5492, 0.8443], ["O", 0.4908, 0.533, 0.2499], ["Al", 0.6544, 0.5128, 0.3292], ["Al", 0.8769, 0.4769, 0.3272], ["Al", 0.8926, 0.3156, 0.3992], ["O", 0.3548, 0.399, 0.7037], ["O", 0.6783, 0.6269, 0.8352], ["O", 0.7911, 0.5392, 0.372], ["Al", 0.9971, 0.8588, 0.5524], ["N", 0.9478, 0.5702, 0.6891], ["O", 0.9819, 0.497, 0.3912], ["O", 0.9743, 0.4666, 0.5999], ["O", 0.7359, 0.4343, 0.2841], ["Ti", 0.4554, 0.9164, 0.2968], ["N", 0.3381, 0.8934, 0.2417], ["O", 0.1748, 0.3989, 0.8009], ["O", 0.5651, 0.7534, 0.533], ["O", 0.2456, 0.6182, 0.6841], ["O", 0.0456, 0.7313, 0.5583], ["Ti", 0.4952, 0.3684, 0.7275], ["N", 0.5009, 0.1015, 0.3392], ["Al", 0.0077, 0.704, 0.7386], ["Al", 0.2572, 0.5817, 0.4716], ["O", 0.5336, 0.6731, 0.646], ["O", 0.094, 0.767, 0.4262], ["O", 0.8502, 0.2542, 0.5358], ["O", 0.1817, 0.1599, 0.4389], ["Ti", 0.7327, 0.7642, 0.474], ["O", 0.6222, 0.0326, 0.5221], ["O", 0.0415, 0.5853, 0.3001], ["O", 0.9836, 0.2268, 0.4129], ["O", 0.5973, 0.5418, 0.4626], ["Ti", 0.1353, 0.2581, 0.296], ["O", 0.4728, 0.368, 0.7959], ["H", 0.7782, 0.6902, 0.263], ["H", 0.4276, 0.1529, 0.2049], ["H", 0.3622, 0.8846, 0.2052], ["H", 0.2329, 0.8503, 0.246], ["H", 0.3274, 0.237, 0.9129], ["H", 0.6238, 0.5255, 0.8321], ["H", 0.9714, 0.6932, 0.9167], ["H", 0.9929, 0.14, 0.9152]]}, "definitions": "The barrier for holes is the channel's valence edge less the insulator's, and that for electrons is the insulator's conduction edge less the channel's. By our own rule, the glass's valence edge passes over one filled level for every 20 anions, which in oxides usually puts it 0.2 to 0.7 eV under the highest, and with nitrogen can put it further. Its conduction edge passes over up to as many empty levels that are spread over fewer than ten atoms.", "run_times": ["r²SCAN and HSE06 on the channel in our DFT code, 2 runs (3 to 12 atoms): 8 to 30 s each on 16 vCPUs (AMD EPYC, Intel Xeon).", "melt, quench and vibrations of the glass with PET-MAD, 6 runs (112 atoms): 2,227 to 2,305 s each on 4 vCPUs (AMD EPYC).", "r²SCAN relaxation of the glass in our DFT code, 6 runs (112 atoms): 220 to 938 s each on 16 vCPUs (AMD EPYC).", "levels of the glass in our DFT code, once with HSE06 and twice with dielectric-dependent PBE0, 6 runs (112 atoms): 280 to 652 s each on 16 vCPUs (AMD EPYC).", "melt and quench of the film with PET-MAD, 16 runs (140 atoms): 2,239 to 4,542 s each on 4 vCPUs (AMD EPYC).", "relaxation of the sheet on the film with PET-MAD and D3, 16 runs (176 atoms): 409 to 1,082 s each on 4 vCPUs (AMD EPYC).", "r²SCAN+rVV10 relaxation of the stack in our DFT code, 16 runs (176 atoms): 71 to 265 s each on 16 vCPUs (AMD EPYC, Intel Xeon)."]}